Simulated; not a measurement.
{"formula": "Na4Ga3Ge3O12Cl", "space_group": "P-43n", "property": "electronic permittivity and Born charges", "method": {"name": "HSE06 perturbation theory, with the ions held, on the structure from r²SCAN", "program": "dft", "known_error": "In our tests of HSE06 on 19 crystals without moments, the electronic permittivity was typically 2% from the measured one, and at worst 35% too low."}, "notes": ["The indices and the reflectance, at normal incidence, hold well below the gap and above the vibrations, and the polarisability is by Clausius and Mossotti's relation.", "Tensors have x along a and y in the plane of a and b, and a Born tensor is that of the atom at its site's listed position, with a row for each direction of the field.", "The structure's stability wasn't tested in HSE06.", "The remaining notes are on the crystal's structure and ground state.", "The gap in r²SCAN is typically 20 to 30% too narrow, by our tests."], "structure": {"cell": {"a": 9.115}, "sites": [["Na", "8e", 0.1694, 0.1694, 0.1694], ["Ga", "6c", 0.25, 0.5, 0], ["Ge", "6d", 0.25, 0, 0.5], ["O", "24i", 0.0826, 0.3618, 0.6454], ["Cl", "2a", 0, 0, 0]], "relaxed_in": "r²SCAN", "starting_structure": "a calculated one from the Materials Cloud three-dimensional crystals database, as copied in the data set Massive Atomic Diversity"}, "values": {"electronic_permittivity": 2.41, "refractive_index": 1.55, "principal_refractive_indices": [1.553, 1.553, 1.553], "birefringence": 0.0, "reflectance_below_the_gap": 0.047, "electronic_polarisability_Å3_per_formula_unit": 28.9, "electronic_permittivity_tensor": [[2.41, 0, 0], [0, 2.41, 0], [0, 0, 2.41]], "born_charges_e": [{"site": "Na", "mean": 1.05, "tensor": [[1.05, -0.01, 0], [0, 1.05, -0.01], [-0.01, 0, 1.05]]}, {"site": "Ga", "mean": 2.75, "tensor": [[3.11, 0, 0], [0, 2.58, 0.4], [0, -0.4, 2.58]]}, {"site": "Ge", "mean": 3.11, "tensor": [[3.43, 0, 0], [0, 2.94, -0.45], [0, 0.45, 2.94]]}, {"site": "O", "mean": -1.73, "tensor": [[-1.32, 0.04, 0.03], [0.15, -1.94, -0.75], [-0.03, -0.77, -1.93]]}, {"site": "Cl", "mean": -1.0}]}, "ground_state": {"method": "r²SCAN", "program": "dft", "energy_above_hull_meV_per_atom": 0, "magnetic_order": "none"}, "run_times": {"this_property": ["HSE06 single point (46 atoms, 4 k-points): 11 s on 16 vCPUs (Intel Xeon).", "HSE06 DFPT permittivity and Born charges with their ground state (46 atoms, 4 k-points, further k-points of its own for the field's response): 2.0 min on 32 vCPUs (Intel Xeon).", "Together these used 68 vCPU-minutes."]}}